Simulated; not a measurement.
{"formula": "InAlAs2", "space_group": "I-42d", "property": "quasiparticle band gap", "method": {"name": "G₀W₀ from r²SCAN, without phonons or spin–orbit coupling, but for the values that name the coupling", "program": "dft", "known_error": "In our tests on 16 semiconductors with heavy atoms, none an oxide, G₀W₀ from r²SCAN missed the measured band gap by 0.2 eV on average without spin–orbit coupling, and by 0.13 with it."}, "notes": ["For the gap with spin–orbit coupling, each band edge is moved as the coupling moves it in r²SCAN.", "The DFT code gives the quasiparticle levels, and our own scripts extrapolate them in plane waves and k-points and interpolate them onto a denser mesh of k-points."], "values": {"band_gap_eV": 1.82, "gap_type": "direct", "valence_top_at": "Γ", "conduction_bottom_at": "Γ", "least_direct_gap_eV": 1.82, "numerical_error_eV": 0.06, "quasiparticle_weight_at_valence_top": 0.77, "quasiparticle_weight_at_conduction_bottom": 0.79, "gap_between_the_same_states_in_r²SCAN_eV": 1.37, "gap_between_the_same_states_with_bare_exchange_eV": 6.4, "band_gap_with_spin_orbit_eV": 1.73, "least_direct_gap_with_spin_orbit_eV": 1.73}, "structure": {"cell": {"a": 5.871, "c": 11.689}, "sites": [["In", "4a", 0, 0, 0], ["Al", "4b", 0, 0, 0.5], ["As", "8d", 0.2761, 0.25, 0.125]], "relaxed_in": "r²SCAN+rVV10", "starting_structure": "a calculated one from the Alexandria database"}, "ground_state": {"method": "r²SCAN+rVV10", "program": "dft", "energy_above_hull_meV_per_atom": 0, "band_gap_eV": 1.34, "magnetic_order": "none"}, "notes_on_the_results": {"notes": ["G₀W₀ starts from r²SCAN without rVV10, whose gap on this structure is 1.37 eV.", "On 75 k-points, with the screening and the empty bands cut off at 100 eV, G₀W₀'s gap is an unconverged 1.85 eV. Extrapolating the mesh, from 32 and 75 points, changes that by +0.02 eV. Extrapolating the basis, by runs with harder PAW files and cutoffs of up to 260 eV on a coarser mesh, and by a remainder that is fitted to higher cutoffs in small cells, changes it by −0.05 eV. The numerical error is about ±0.06 eV, mostly from the basis.", "The remaining notes are on the crystal's structure and ground state.", "An estimate puts this formula's other structure higher. It rests on a stored DFT result in the DFT code's r²SCAN, shifted by a fit to the scale of the DFT code's r²SCAN+rVV10. Only the shift depends on a structure that a learned potential relaxed."]}, "run_times": {"this_property": ["G₀W₀@r²SCAN quasiparticle energies with their ground state, 4 runs (8 atoms): from 16 s (4 k-points, 503 bands, 100 eV screening cutoff) to 45 s (32 k-points, 503 bands, 100 eV screening cutoff) on 4 vCPUs, summing to 1.9 min.", "G₀W₀@r²SCAN quasiparticle energies with their ground state, 2 runs (8 atoms): 30 s (75 k-points, 503 bands, 100 eV screening cutoff) and 30 s (4 k-points, 1,980 bands, 260 eV screening cutoff) on 16 vCPUs (AMD EPYC).", "r²SCAN+rVV10 single point with band energies (8 atoms, 75 k-points, bands at 16 k-points): 11 s on 4 vCPUs (AMD EPYC).", "r²SCAN single point, 2 runs (8 atoms): 7 s (75 k-points) and 9 s (200 k-points) on 4 vCPUs (AMD EPYC).", "r²SCAN single point with band energies, 2 runs (8 atoms, 75 k-points): 9 s (bands at 13 k-points) and 12 s (bands at 49 k-points) on 4 vCPUs (AMD EPYC).", "r²SCAN+SOC single point with band energies (8 atoms, 75 k-points, with a search for the band edges over many further k-points): 15 s on 16 vCPUs (AMD EPYC).", "Together these used 31 vCPU-minutes."]}}